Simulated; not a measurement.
{"formula": "BaCu3O4", "space_group": "Cmmm", "property": "core-level shift in X-ray photoemission", "of": {"line": "O 1s", "reference": "IrO₂, in space group 136"}, "method": {"name": "r²SCAN without spin–orbit coupling, with a core electron taken out of one atom in a supercell of 64 atoms, and the valence electrons relaxed (ΔSCF). Our own script subtracts the reference crystal's result", "program": "VASP 6.6.1, with our DFT code and pydefect 0.10.1 for a charged supercell's images", "known_error": "Our only tests on magnets were ten lines of Fe, Co, Ni, NiO, Co₃Sn₂S₂, CuBi₂O₄ and VN (to which r²SCAN gives moments), of which divalent Cu's lay 1.5 eV below the measured one, and the others from 0.7 below to 0.4 above, while in ionic oxides without moments most lines were about 1 eV too high."}, "notes": ["The spins were started in the crystal's antiferromagnetic order. The reference, IrO₂, is calculated with no moments allowed, so any shift includes what the moments themselves do.", "The hole leaves the supercell charged. The screening part includes a correction of +0.34 eV for its periodic images, with the electrons' permittivity of 3.3 to 8.5 that our DFT code gives in PBEsol+U.", "Counted from the valence band's top, as the known error's measurements of such crystals are too, a shift tells as much of that top as of the atom's charge. Counted from the Fermi level, as most spectra are, the line would lie higher by up to that top's real distance from the conduction band. The top is r²SCAN's, whose error differs between kinds of state, so a small shift between two crystals with unlike tops may be the functional's.", "A positive shift is a higher binding energy than the reference's. The initial-state part is from the level's depth in the ground state, and the screening part is positive where the hole is screened less well than in the reference. Satellites, vibrations and surfaces are left out.", "The level's depth is from the crystal's own cell, and the screening part from two runs of the supercell with the same settings, with the hole and without. There the hole's atom is a species of its own, and the others may have softer PAW files.", "The reference was calculated at its measured structure.", "The remaining notes are on the crystal's structure and ground state.", "r²SCAN can choose the wrong magnetic order, or give one to a crystal that really has none."], "caution": "The crystal's structure or ground state is in some doubt; see the notes after the results.", "structure": {"cell": {"a": 5.508, "b": 10.973, "c": 3.955}, "sites": [["Ba", "2a", 0, 0, 0], ["Cu", "2c", 0.5, 0, 0.5], ["Cu", "4j", 0, 0.2472, 0.5], ["O", "8q", 0.2425, 0.3721, 0.5]], "relaxed_in": "r²SCAN", "starting_structure": "a calculated one from the Materials Project"}, "values": {"binding_energy_from_the_valence_band_top_eV": 529.19, "binding_energy_shift_eV": -0.81, "initial_state_part_eV": -1.61, "screening_part_eV": 0.79, "counted_from": "the valence band's top", "reference_counted_from": "the Fermi level"}, "ground_state": {"method": "r²SCAN", "program": "our DFT code", "energy_above_hull_meV_per_atom": 11, "magnetic_order": "antiferromagnetic"}, "notes_on_the_results": {"notes": ["The remaining notes are on the crystal's structure and ground state.", "Learned potentials relaxed some other structures of this formula and put them higher, and DFT didn't calculate them, so one may still be lower.", "Without a U, the gap in r²SCAN of a compound with moments on an open d shell can be several times too narrow."]}, "run_times": {"this_property": ["Our DFT code, PBEsol+U DFPT permittivity and Born charges with their ground state (16 atoms, 160 k-points, 640-point k-mesh for the field's response in a reduced basis, spin-polarised): 5.7 min on 16 vCPUs (AMD EPYC).", "pydefect, image-charge correction: 1 s on 4 vCPUs (Intel Xeon).", "Its runs, timed or not, include those on its reference."]}}